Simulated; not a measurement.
{"formula": "AgZn2InS4", "space_group": "I-42m", "property": "point defect", "of": {"defect": "Mg on In's site"}, "method": {"name": "HSE06 supercell at one k-point, with the atoms held where r²SCAN left them after a search in PBEsol, and corrected for its size", "program": "VASP 6.6.1, with our DFT code for the band gap and the permittivities, and pydefect 0.10.1 for the correction"}, "notes": ["Charges from +1 to −1 were calculated, in a supercell of 48 atoms whose images lie 10.5 Å apart. There, at one mean-value k-point, away from Γ, VASP relaxed nine defect structures with PBEsol, and then, with r²SCAN, the best at each charge that the defect held. A relaxation stops, often at its first step in the second functional, once it is predicted to gain under 4 meV more in the first or 8 meV in the second, and that gain is counted. One that runs out of steps may have up to 50 meV left. The size correction (after Kumagai and Oba) uses a static permittivity of 9.1 to 9.3 by axis.", "This Mg has no valence electron left to give once the defect's charge is −1, so at +1 the further holes are on the host's atoms. Only the nearest neighbours are listed, so longer bonds may be left out.", "The remaining notes are on the crystal's structure and ground state.", "r²SCAN puts Cu's and Ag's filled d levels too high, so such a compound's gap is typically 0.6 to 1.1 eV too narrow, and can close."], "caution": "Some of these results are doubtful; see the notes after them.", "values": {"host_band_gap_eV": 2.18, "stable_charges": [0, -1], "further_charges_may_be_stable": true, "transition_levels": [{"charges": "0/-1", "above_valence_band_eV": null, "below_conduction_band_eV": null}]}, "structure": {"cell": {"a": 5.588, "c": 11.236}, "sites": [["Ag", "2a", 0, 0, 0], ["Zn", "4d", 0, 0.5, 0.25], ["In", "2b", 0, 0, 0.5], ["S", "8i", 0.2455, 0.2455, 0.3637]], "relaxed_in": "r²SCAN", "starting_structure": "a calculated one, made by putting other elements into a structure from the Materials Project or the Crystallography Open Database and relaxing it with the learned potential PET-OMat"}, "ground_state": {"method": "r²SCAN", "program": "our DFT code", "energy_above_hull_meV_per_atom": 18, "magnetic_order": "none"}, "notes_on_the_results": {"notes": ["VASP then ran HSE06 on three of the defect's structures and on the perfect cell, with the atoms held. Those are the states that were stable in r²SCAN or might become so, and the hybrid hasn't tested any other charge. The valence-band top is the perfect cell's highest level, moved by r²SCAN's step from its k-point to the true top, and the gap of 2.2 eV is HSE06's by our DFT code.", "A carrier is widely spread in the hybrid. In so small a cell its exchange with itself and the size correction then make its level too deep, so that isn't settled. In our tests such acceptors came out 0.15 to 0.35 eV deeper than measured.", "A charge of +1 isn't counted, since its last carriers may belong to the host, and stay near the defect only in so small a cell. But it may be a real state of the defect.", "As the Fermi level rises through the gap, the defect's charge seems to go from +1 to 0, then −1. (+1/0) isn't settled, and came out 0.23 eV above the valence-band top and 1.94 eV below the conduction-band bottom. (0/−1) isn't settled, and came out 0.24 eV above the valence-band top and 1.94 eV below the conduction-band bottom.", "Counting from the valence-band top, the study from r²SCAN's energies, in the same gap, has (+1/0) not settled; (0/−1) not settled. Not all of that study's levels are settled.", "At a charge of −1, it has 4 S at 2.43 Å, where In had 4 S at 2.47 Å. At a charge of 0, with one unpaired electron and 64% of the atoms' spin on four S and two Ag, it has 4 S at 2.41 to 2.44 Å, where In had 4 S at 2.47 Å. At a charge of +1, it has 4 S at 2.34 to 2.50 Å, where In had 4 S at 2.47 Å, and lies 0.4 Å off the site, and 2 S atoms have moved 0.9 Å off their sites, and two S have formed a bond of 2.14 Å.", "At a charge of 0 a carrier has a wide orbital, which in so small a cell gains up to 0.12 eV too much by exchange with itself, so it may be bound that much less. At a charge of 0 the structure wasn't relaxed in the hybrid, and may spread the hole too far in so polar a crystal, so its level may be deeper."], "on_the_method": {"known_error": "Only two deep acceptors' levels were checked, which were 0.06 and 0.13 eV deeper than measured."}}, "run_times": {"this_property": ["Our DFT code, r²SCAN single point (8 atoms, 75 k-points): 9 s on 4 vCPUs (AMD EPYC).", "Our DFT code, HSE06 single point (8 atoms, 75 k-points): 25 s on 16 vCPUs (AMD EPYC).", "Our DFT code, r²SCAN single point with band energies (8 atoms, 147 k-points, bands at 4 k-points): 10 s on 4 vCPUs (AMD EPYC).", "Our DFT code, r²SCAN DFPT Γ-point phonons, permittivity and Born charges with their ground state (8 atoms, 5×5×5 k-mesh, 7×7×7 k-mesh for the density and further k-points of its own for the field's response): 28 s on 16 vCPUs (AMD EPYC).", "pydefect, finite-size charge corrections, 13 runs: 2 to 3 s each on 4 vCPUs, summing to 29 s.", "Its runs, timed or not, include those on the perfect crystal, and the semilocal search for the defect's structures."]}}